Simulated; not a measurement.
{"formula": "RhSn4", "space_group": "P3_121", "property": "surface energy and work function", "of": {"face": "(1 0 -1 1)", "terminations": ["Sn, with 2 Sn at 0.25 Å beneath it as cut", "4 Sn, with Sn at 1.22 Å beneath it as cut"]}, "method": {"name": "r²SCAN on a slab", "program": "dft", "known_error": "In our r²SCAN tests, work functions were 0.2 eV too low on average and up to 0.7 (37 faces of 16 crystals), and five elements' mean surface energies within 21% of measurement; compounds' are untested."}, "notes": ["The surface stress is rough: in our test on one face of a metal, it went from 0.8 to 1.9 N/m with the mesh and the thickness.", "The cut breaks 16.8 Sn–Sn (3.00 to 3.37 Å) and 5.6 Rh–Sn (2.73 to 2.85 Å) bonds per nm², for the two new faces together.", "The slab's two sides differ, so its energy and stress are their means, and any pair of numbers is in the order of the terminations.", "The slab is bare and stoichiometric. A learned potential (PET-OMat) chose its cut and starting positions, from which r²SCAN relaxed it, with its middle held. A reconstruction may have been missed, and no other thickness was tried.", "The values leave out spin–orbit coupling.", "The remaining notes are on the crystal's structure and ground state.", "r²SCAN puts grey tin, the reference for Sn, about 0.1 eV per atom too far below white tin, the metal (against the real difference in Mehl et al., arXiv:2010.07168). So a metal's formation energy can be about 0.1 eV too high for each Sn atom, as our fit to measured intermetallics also finds, with a wide scatter. That changes its energy above the hull only where elemental Sn is a competing phase."], "structure": {"cell": {"a": 6.833, "c": 8.653}, "sites": [["Rh", "3a", 0.3113, 0, "1/3"], ["Sn", "3b", 0.0828, 0, "5/6"], ["Sn", "3b", 0.627, 0, "5/6"], ["Sn", "6c", 0.2371, 0.497, 0.9322]], "relaxed_in": "r²SCAN", "starting_structure": "a calculated one from the Materials Cloud three-dimensional crystals database, as copied in the data set Massive Atomic Diversity", "slab": {"atoms": 45, "thickness_A": 14.7, "surface_cell": {"a": 6.83, "b": 11.03, "gamma": 72.0}}}, "values": {"mean_surface_energy_J_per_m2": 0.66, "work_function_eV": [4.24, 4.29], "mean_tensile_surface_stress_averaged_over_directions_N_per_m": 1.1, "outer_atoms_move_out_from_slab_middle_A": [{"Sn": -0.08}, {"Sn": {"least": -0.42, "greatest": 0.11}}]}, "ground_state": {"method": "r²SCAN", "program": "dft", "energy_above_hull_meV_per_atom": 25, "magnetic_order": "none"}, "notes_on_the_results": {"notes": ["Another cut of this face gives 0.7 J/m², as the mean of its two sides."]}, "run_times": {"this_property": ["The learned potential PET-OMat, first guess at the structure, which DFT may not use (15 atoms): 10 s on 4 vCPUs (AMD EPYC).", "The learned potential PET-OMat, screening and relaxations of candidate slabs, 3 runs (at most 112 atoms): from 55 s (1 face) to 3.5 min (12 faces) on 16 vCPUs (AMD EPYC), summing to 6.0 min.", "r²SCAN relaxation in a fixed cell, 6 runs (cell with vacuum): from 8.8 min (30 atoms, 30 k-points, 10 steps) to 4.7 h (90 atoms, 12 k-points, 14 steps) on 16 vCPUs (AMD EPYC), summing to 6.6 h.", "r²SCAN single point, 11 runs: from 19 s (15 atoms, 8×8×8 k-mesh) to 19 min (60 atoms, 32 k-points, cell with vacuum) on 16 vCPUs, summing to 53 min.", "r²SCAN single point (90 atoms, 20 k-points, cell with vacuum): 18 min on 32 vCPUs (AMD EPYC).", "Together these used 131 vCPU-hours.", "These runs were for 6 cuts of its faces together."]}}